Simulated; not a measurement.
{"formula": "BiTa3O9", "space_group": "P2_1/m", "property": "point defect", "of": {"defect": "Bi vacancy"}, "method": {"name": "r²SCAN supercell at one k-point, searched from several starting structures in PBEsol, corrected for its size, and set against HSE06's band edges", "program": "VASP 6.6.1, with our DFT code for the band edges and the permittivity, and pydefect 0.10.1 for the correction", "known_error": "This sort of defect wasn't checked systematically, but donors' levels deeper than 0.1 eV were 0.4 eV from measured ones on average, and anion vacancies' 0.6 eV; formation energies were 0.5 eV off for Schottky and Frenkel pairs, nearly all in halides, and a like calculation of neutral oxygen vacancies was 0.8 eV off."}, "notes": ["Charges from +3 to −3 were calculated, in a supercell of 104 atoms whose images lie 11.2 Å apart. There, at one mean-value k-point, away from Γ, VASP relaxed 56 defect structures with PBEsol, and then, with r²SCAN, the best at each charge that the defect held. A relaxation stops, often at its first step in the second functional, once it is predicted to gain under 4 meV more in the first or 8 meV in the second, and that gain is counted. One that runs out of steps may have up to 50 meV left. The size correction (after Kumagai and Oba) uses a static permittivity taken as 45 to over 200 by axis. In our DFT code's perturbation theory with r²SCAN a polar vibration is imaginary, at 64i cm⁻¹, so the crystal has no static permittivity of its own, and that vibration is taken as real and very soft.", "At a charge of −1 or above, the vacancy's holes can bond the anions around it in many ways. So further starting structures brought those anions together, or moved one towards the empty site. The most promising new structures, if any, were also relaxed in r²SCAN, and count where it finds them clearly lower. A still lower one isn't ruled out.", "Each charge's spin was chosen at a k-point that splits degenerate levels, and in PBEsol unless another came close there, so a higher one may be the true one. Only the nearest neighbours are listed, so longer bonds may be left out. In such a compound of Bi and Ta, HSE06's gap may be too wide as well as too narrow, and the levels' depths err with it. The edges' error also passes into the formation energies of charged states, and of those with a shallow or localised carrier.", "The remaining notes are on the crystal's structure and ground state.", "With spin–orbit coupling a gap in r²SCAN is usually too narrow, so it needn't be nearer the real one than the gap without."], "caution": "Some of these results are doubtful; see the notes after them.", "structure": {"cell": {"a": 5.393, "b": 7.545, "c": 8.25, "beta": 92.55}, "sites": [["Bi", "2e", 0.0409, 0.25, 0.438], ["Ta", "2a", 0, 0, 0], ["Ta", "4f", 0.4729, 0.0062, 0.6995], ["O", "2e", 0.087, 0.25, 0.9838], ["O", "2e", 0.3518, 0.25, 0.6601], ["O", "2e", 0.435, 0.25, 0.3122], ["O", "4f", 0.1573, 0.5563, 0.789], ["O", "4f", 0.2664, 0.537, 0.4681], ["O", "4f", 0.3176, 0.55, 0.1228]], "relaxed_in": "r²SCAN", "starting_structure": "a calculated one from the Alexandria database"}, "values": {"host_band_gap_eV": 4.25, "stable_charges": [1, -3], "transition_levels": [{"charges": "+1/-3", "above_valence_band_eV": 0.83, "below_conduction_band_eV": 3.42}], "formation_energy_with_fermi_level_at_valence_band_top_eV": {"+3": 4.26, "+1": 3.65, "0": 5.03, "-1": 6.26, "-3": 6.99}, "formation_energy_with_fermi_level_in_mid_gap_eV": 0.61, "growth_for_these_energies": {"favours_the_defect": "most", "chemical_potentials_from_elements_at_0_K_eV": {"Bi": -2.05}, "in_equilibrium_with": ["the phases into which the crystal would decompose, in its place", "O₂ gas at 1000 K and 1 bar", "solid BiTa₇O₁₉ from the Materials Project", "solid BiTaO₄ from the Materials Project"]}, "opposite_growth": {"chemical_potentials_from_elements_at_0_K_eV": {"Bi": 0.0}, "in_equilibrium_with": ["the phases into which the crystal would decompose, in its place", "elemental Bi"], "adds_to_formation_energy_eV": 2.05}, "unpaired_electrons": {"+1": 2, "-3": 0}}, "ground_state": {"method": "r²SCAN", "program": "our DFT code", "energy_above_hull_meV_per_atom": 11, "magnetic_order": "none"}, "notes_on_the_results": {"notes": ["By its imaginary polar vibration the perfect crystal would distort at 0 K, and these numbers are for the undistorted form.", "Aligned by the mean electrostatic potential, HSE06's valence-band top lies 0.54 eV below r²SCAN's, and its conduction-band bottom 0.28 eV above r²SCAN's, whose gap is 3.43 eV with the supercell's settings. These values leave out spin–orbit coupling, which narrows the ground state's gap by 0.20 eV. Unless it is said below, a deep level stays put while those edges move, so its depth changes by that edge's shift.", "The level (+1/−3) takes more than one electron at once (negative U), and there the charge 0 lies 0.55 eV higher, −1 lies 0.95 eV higher and −2 lies 0.17 eV higher with its hole self-trapped (and its self-interaction taken out).", "At a charge of −3, its 8 nearest O (at first 2.41 to 2.57 Å away) move about 0.15 Å outwards. At a charge of +1, with two unpaired electrons and 95% of the atoms' spin on two O, one O atom nearby moves 1.2 Å towards the site, and then has 1 O at 1.22 Å, while one other O atom moves 1.1 Å towards the site.", "At a charge of +3 it or the atoms near it can rearrange, but the best such structure that was found misses being stable by 0.61 eV where it comes nearest: one O atom nearby moves 2.5 Å, into the empty site, and then has 2 O at 1.33 to 1.51 Å, while one other O atom moves 1.7 Å towards the site, and 4 atoms have between them formed 3 O–O bonds of 1.33 to 1.53 Å.", "These energies put the crystal 11 meV per atom above its competing phases of other formulas, which is within the functional's error, so it is taken as level with them, which narrows the chemical potentials' range or fixes them.", "The following capture's numbers are only for information, and aren't settled, since one of its two states is never stable. At a charge of −2 the defect can capture an electron from the conduction-band bottom, which frees 3.59 eV. The atoms then move, by 3.4 amu^½ Å in mass-weighted distance, and give 1.32 eV to phonons, so the emission peaks at 2.27 eV. Of that relaxation, 0.36 eV is the correction for the cell's size, mostly for the ions' polarisation beyond it. The motion and its forces are only those within the cell. By the forces that set off that motion, the phonons' mean energy is 57 meV, and so the Huang–Rhys factor is 23. That makes the band 0.64 eV wide at half its height in the cold, and 0.72 eV at 300 K. The two states' parabolas cross 0.97 eV up, which is the classical barrier to capture without light. Any error in HSE06's gap passes into these energies. This capture is at the level (−2/−3), 0.66 eV above the valence-band top and 3.59 eV below the conduction-band bottom. That isn't among the levels above, since the state at a charge of −2 misses being stable by 0.17 eV where it comes nearest. In that state the hole traps itself. 72% of its orbital is on one O. The O's 2 bonds to Ta, of 1.95 Å, lengthen by 0.14 Å.", "With the Fermi level at the valence-band top, the formation energy is 6.33 eV at a charge of −2. By these runs that charge is never stable.", "O₂ is taken as no richer than at 1000 K and 1 bar, and all else is at 0 K. With the Fermi level less than 1.92 eV below the conduction-band bottom its energy is below zero, so it would form until it had pushed the Fermi level back.", "The remaining notes are on the crystal's structure and ground state.", "Without spin–orbit coupling, a wide gap in r²SCAN of an oxide of Bi is typically within about 10% of the measured edge of absorption."]}, "run_times": {"this_property": ["Our DFT code, HSE06 single point with band energies (26 atoms, 16 k-points, bands at 3 k-points): 1.7 min on 16 vCPUs (AMD EPYC).", "Our DFT code, r²SCAN single point with band energies (26 atoms, 60 k-points, bands at 4 k-points): 9 s on 16 vCPUs (AMD EPYC).", "Our DFT code, r²SCAN DFPT Γ-point phonons, permittivity and Born charges with their ground state (26 atoms, 24 k-points, further k-points of its own for the field's response): 83 s on 16 vCPUs (AMD EPYC).", "pydefect, finite-size charge corrections, 68 runs: 2 to 4 s each on 4 vCPUs, summing to 3.3 min.", "Its runs, timed or not, include those on the perfect crystal, and any on an element, but not those behind its hull of competing phases."]}}